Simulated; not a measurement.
{"formula": "MgPt2Zn", "space_group": "P4/mmm", "property": "orbital make-up of the electronic states", "method": {"name": "r²SCAN, with Löwdin's projections of the states", "program": "our DFT code", "known_error": "In our tests on 61 crystals, our DFT code and VASP agreed within 0.05 eV on a centre and 1 point on a share nine times in ten, but another choice of orbitals often changes a share by 10 to 60% of itself, and typically moves a centre by 0.1 eV, or by 0.3 for an early metal's d and 0.7 for a metal's p."}, "notes": ["Our DFT code projects the states on free atoms' orbitals, made orthogonal by Löwdin's method, and our own script averages over energy, so counts and shares are approximate.", "A shell's centre is the mean energy of the middle 80% of its filled states, over all its element's atoms, and its marks are the means around their 10% and 90% points. Its count includes its share of the bonds, so a formally empty shell has one too.", "In our tests against measurement (in arXiv:1505.05245 and arXiv:2007.11150), r²SCAN put the d states of Zn and Cd 1.6 to 3.2 eV too high.", "Energies are from the Fermi level, and states are counted down to −12 eV, or −17 for Zn 3d. A shell may have gaps between its marks, so its centre is a mean and needn't be a level. Weight in a distant band can pull a mark far out, and the centre too.", "Densities of states are of both spins, and are converged to about 5%, except beside narrow peaks and in dips. Those at the Fermi level are averaged over about 0.1 eV, so beside a steep edge they take in its tail.", "These states are calculated without spin–orbit coupling, which would split Pt 5d."], "caution": "Some of these results are doubtful; see the notes after them.", "values": {"filled_shells": {"Pt 5d": {"electrons_per_atom": 9.3, "centre_eV": -3.33, "lower_mark_eV": -5.4, "upper_mark_eV": -1.7}, "Zn 3d": {"electrons_per_atom": 10.0, "centre_eV": -7.35, "lower_mark_eV": -7.6, "upper_mark_eV": -6.4}}, "states_at_the_fermi_level_per_eV_per_atom": 0.22, "mean_states_per_eV_per_atom_in_ranges_from_the_fermi_level": {"−1.5 to 0 eV": 0.33, "−0.3 to 0 eV": 0.23, "0 to 0.3 eV": 0.19, "0 to 1.5 eV": 0.24}, "shares_at_the_fermi_level_percent": {"Pt 5d": 37, "Zn 3d": 1, "the rest": 62}, "states_at_the_fermi_level_per_eV_per_atom_of_its_element": {"Pt 5d": 0.16, "Zn 3d": 0.009}}, "structure": {"cell": {"a": 4.086, "c": 3.519}, "sites": [["Mg", "1a", 0, 0, 0], ["Pt", "2e", 0, 0.5, 0.5], ["Zn", "1c", 0.5, 0.5, 0]], "relaxed_in": "r²SCAN", "starting_structure": "a calculated one from the Alexandria database"}, "ground_state": {"method": "r²SCAN", "program": "our DFT code", "energy_above_hull_meV_per_atom": 0, "magnetic_order": "none"}, "notes_on_the_results": {"notes": ["Within 1.5 eV of the Fermi level the density of states, per eV and atom and averaged over about 0.1 eV, is highest (0.73) at the lower end of that range. Within 1.5 eV of the Fermi level it is lowest (0.18) at +0.30 eV.", "The rest of the states lies in shells that aren't named, such as most elements' outer s, or in no orbital, as between the atoms. At the Fermi level it is so large that the named shells are a poor description. Most metals' empty p shells aren't projected on, so their neighbours' counts and shares take in part of that weight."]}, "run_times": {"this_property": ["Our DFT code, r²SCAN single point with density of states (4 atoms, 810 k-points, 4,864-point k-mesh for the density of states): 22 s on 4 vCPUs (AMD EPYC)."]}}